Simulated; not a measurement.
{"formula": "GdBiI6", "space_group": "C2", "property": "one free layer's structure and bands, and the energy to peel it off the crystal", "method": {"name": "r²SCAN+rVV10, with HSE06 for the gap that is marked so", "program": "dft", "known_error": "Layers with moments or a Hubbard U are all but untested against measurement, and in our tests of r²SCAN+rVV10 on others its exfoliation energies lay within the wide scatter of measurements for three crystals and 35% under the one measurement for a fourth, the gaps of 11 monolayers were on average a fifth narrower than tunnelling spectra give on a substrate (which itself narrows them), and the ionisation energies of three dichalcogenides were within 0.15 eV of the usual values on a substrate, so that with the narrow gaps their affinities came out 0.4 to 0.6 eV too large, while wide-gap BN's ionisation energy was 1.5 eV too small. Those tests were all without HSE06."}, "notes": ["The layer's other figures leave out spin–orbit coupling.", "The free layer keeps the order of spins that it has within the crystal, and no other was tried.", "The shortest contact between the crystal's layers is I–I.", "The layer was relaxed with about 14 Å of vacuum between its images, keeping its symmetry, and wasn't tested for distortions or unstable vibrations. Its cell is converged to about 0.3% by its stress, with any steps made between relaxations in fixed cells.", "The space group and the ground state are the bulk crystal's, as are the sizes of the errors in the later notes, though their warnings about the method hold for the layer too.", "The remaining notes are on the crystal's structure and ground state.", "Without spin–orbit coupling, the gap in r²SCAN+rVV10 of a compound of Pb, Bi or Po can be far wider than the real one, as it is in PbTe and Bi₂Te₃.", "With spin–orbit coupling a gap in r²SCAN+rVV10 is usually too narrow, so it needn't be nearer the real one than the gap without.", "r²SCAN+rVV10 can choose the wrong magnetic order, or give one to a crystal that really has none."], "caution": "Some of these results are doubtful; see the notes after them.", "values": {"exfoliation_energy_meV_per_Å2": 11.2, "exfoliation_energy_meV_per_atom": 69, "exfoliation_energy_from_a_better_stacking_meV_per_Å2": 11.5, "layer_band_gap_eV": 2.7, "layer_gap_is_direct": null, "layer_least_direct_gap_within_one_spin_eV": 2.74, "layer_least_direct_gap_at": "a point 0.4 of the way from Γ to K", "layer_band_gap_hse06_eV": 3.84, "layer_band_gap_with_spin_orbit_eV": 2.2, "layer_ionisation_energy_eV": 6.81, "layer_electron_affinity_eV": 4.11, "layer_magnetic_order": "ferromagnetic", "layer_net_moment_μB_per_formula_unit": 7.0, "layer_thickness_between_outermost_nuclei_Å": 3.56, "layer_strain_when_freed_percent": 0.3, "layer_spacing_in_the_crystal_Å": 6.99, "shortest_contact_between_layers_Å": 4.24}, "structure": {"free_layer": {"layer_group_in_its_standard_setting": "p312", "cell": {"a": 7.591, "b": 7.591, "gamma": 120.0}, "columns": ["element", "x", "y", "height_Å", "moment_within_its_sphere_μB"], "atoms": [["Gd", 0.0, 0.0, 0.0, 7.01], ["Bi", 0.3333, 0.6667, 0.0, 0.0], ["I", 0.0058, 0.6755, -1.78, -0.01], ["I", 0.3245, 0.3303, -1.78, -0.01], ["I", 0.6697, 0.9942, -1.78, -0.01], ["I", 0.0058, 0.3303, 1.78, -0.01], ["I", 0.3245, 0.9942, 1.78, -0.01], ["I", 0.6697, 0.6755, 1.78, -0.01]], "relaxed_in": "r²SCAN+rVV10"}, "bulk_crystal": {"cell": {"a": 7.568, "b": 13.101, "c": 7.423, "beta": 109.69}, "sites": [["Gd", "2a", 0, 0, 0], ["Bi", "2a", 0, 0.6667, 0], ["I", "4c", 0.2447, 0.8351, 0.2568], ["I", "4c", 0.246, 0.0012, 0.7473], ["I", "4c", 0.25, 0.1638, 0.2531]], "relaxed_in": "r²SCAN+rVV10", "starting_structure": "a calculated one from the Open Quantum Materials Database"}}, "ground_state": {"method": "r²SCAN+rVV10", "program": "dft", "energy_above_hull_meV_per_atom": 4, "magnetic_order": "ferromagnetic", "kind_of_order_is_decided_in_this_method": false}, "notes_on_the_results": {"notes": ["By an estimate from runs of rigid layers, the crystal would gain 0.3 meV/Å² by sliding its layers to another stacking.", "The layer's gap comes out indirect, with its valence top at a point 0.4 of the way from Γ to K and its conduction bottom at M, but by under 0.1 eV, too little for the method to settle.", "In HSE06, by the DFT code, at the same positions and without spin–orbit coupling, the layer's gap is 3.84 eV. The crystal's gap in HSE06 is 3.46 eV.", "In the DFT code's r²SCAN+rVV10, the layer's gap is 2.20 eV with spin–orbit coupling and 2.70 eV without. The run with the coupling was started with the spins along the layer's normal.", "The remaining notes are on the crystal's structure and ground state.", "The magnetic order is undecided, since the lowest states are too close to rank with confidence. The spins lie 7.4 Å or more apart and hardly couple, so they would be paramagnetic at all but the lowest temperatures."]}, "run_times": {"this_property": ["r²SCAN+rVV10 single point, 5 runs (8 atoms, spin-polarised): from 32 s to 39 s (both of those: 36 k-points) on 4 vCPUs (Intel Xeon), summing to 3.0 min.", "r²SCAN+rVV10 single point, 3 runs (8 atoms, 36 k-points, spin-polarised): 7 to 46 s each on 16 vCPUs, summing to 62 s.", "r²SCAN+rVV10 relaxation in a fixed cell, 4 runs (8 atoms, 9 k-points, spin-polarised, cell with vacuum, 4 steps): 10 to 13 s each on 16 vCPUs (AMD EPYC), summing to 44 s.", "r²SCAN+rVV10 single point with band energies, 5 runs (8 atoms, spin-polarised, cell with vacuum): from 14 s (12 k-points, bands at 15 k-points) to 27 s (9 k-points, bands at 32 k-points) on 16 vCPUs (AMD EPYC), summing to 1.9 min.", "HSE06 single point with band energies (8 atoms, 12 k-points, bands at 3 k-points, spin-polarised, cell with vacuum): 42 s on 32 vCPUs (AMD EPYC).", "HSE06 single point with band energies (8 atoms, 3×3×3 k-mesh, bands at 7 k-points, spin-polarised): 51 s on 16 vCPUs (AMD EPYC).", "r²SCAN+rVV10+SOC single point with band energies, 2 runs (8 atoms, 12 k-points, cell with vacuum): 29 s (bands at 15 k-points) and 31 s (with a search for the band edges over many further k-points) on 16 vCPUs (AMD EPYC).", "Together these used 2.0 vCPU-hours."]}}